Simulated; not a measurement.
{"formula": "NiVF6", "space_group": "P-1", "property": "relaxed structure and formation energy", "method": {"name": "r²SCAN+U (U = 2.4 eV on Ni and 1 eV on V)", "program": "dft", "known_error": "On oxides and halides with a U in our tests, it missed measured formation enthalpies by 0.03 eV per atom and volumes by 1% on average. Its competing phases and elements may have used any of our builds. Put on one zero, their energies agreed within 0.13 meV per atom in nine of ten, but about one magnetic run in fifty ended in another state."}, "notes": ["A learned potential took the relaxation's first steps, and DFT finished it. No distortion of lower symmetry was looked for, except any that an order of spins or orbitals brings, so the crystal may be unstable against one.", "The hull is built from a list of measured and predicted phases of these elements, in the same method. Most of those were relaxed by a learned potential and then loosely by DFT, which in a few left the potential's cell as it was.", "The energies of the metals with a U, and of O₂, F₂ and Cl₂, each have a shift that is fitted to measured formation enthalpies.", "In our tests on fluorides of Cr and Co, the method favoured the metal's higher valence by about 0.2 eV per metal atom, which bears on the energy above the hull.", "A label such as F1 counts that element's sites, in the structure's order.", "The crystal's structure is within 0.1 Å of space group R-3.", "The formation energy is relative to Ni's fitted energy, V's fitted energy and F₂'s fitted energy.", "Our list of phases has no other structure of this formula, so none was compared.", "Its gap is called direct or indirect in the zone of the magnetic cell, which is twice as large as the crystal's primitive cell and folds its bands.", "In our tests on five chlorides and bromides, the gap in r²SCAN with a U was up to 1.5 eV too narrow. We have tested no fluoride, whose gap may be several eV too narrow.", "r²SCAN+U can choose the wrong magnetic order, or give one to a crystal that really has none.", "With a U, an order of the d orbitals can distort a crystal far more than it really does."], "caution": "Some of these results are doubtful; see the notes after them.", "structure": {"cell": {"a": 4.961, "b": 4.977, "c": 5.298, "alpha": 89.74, "beta": 62.12, "gamma": 60.35}, "sites": [["Ni", "1a", 0, 0, 0], ["V", "1g", 0, 0.5, 0.5], ["F", "2i", 0.1201, 0.141, 0.2649], ["F", "2i", 0.1266, 0.2608, 0.7432], ["F", "2i", 0.4791, 0.3783, 0.2542]], "relaxed_in": "r²SCAN+U (U = 2.4 eV on Ni and 1 eV on V)", "before_relaxation": {"source": "a calculated one, made by putting other elements into a structure from the Materials Project or the Crystallography Open Database and relaxing it with the learned potential PET-OMat", "space_group": "R-3", "cell": {"a": 5.128, "c": 13.674}, "sites": [["Ni", "3a", 0, 0, 0], ["V", "3b", 0, 0, 0.5], ["F", "18f", 0.013, 0.3959, 0.2467]]}}, "values": {"formation_energy_eV_per_atom": -2.751, "energy_above_hull_meV_per_atom": 0, "band_gap_eV": 1.42, "gap_is_direct": false, "least_direct_gap_eV": 1.44, "density_g_per_cm3": 3.87, "volume_Å3_per_atom": 12.0, "magnetic_order": "antiferromagnetic", "kind_of_order_is_decided_in_this_method": true, "net_moment_μB_per_formula_unit": 0.0, "dimensions_of_bonding": 3, "is_polar": false, "nearest_neighbours_Å": {"V–F": 1.84, "Ni–F": 1.98}, "neighbours": {"Ni": "6 F (2 at 1.98, 2 at 2.00 and 2 at 2.01 Å) [NiF₆ octahedron]", "V": "6 F (4 at 1.84 and 2 at 1.86 Å) [VF₆ octahedron]", "F1": "1 V at 1.84 Å and 1 Ni at 2.01 Å (V–F–Ni 143°)", "F2": "1 V at 1.86 Å and 1 Ni at 1.98 Å (V–F–Ni 141°)", "F3": "1 V at 1.84 Å and 1 Ni at 2.00 Å (V–F–Ni 144°)"}, "shortest_distances_of_other_pairs_Å": {"Ni–V": 3.63}, "lowest_mixture_of_other_formulas": [{"formula": "VF4", "space_group": "P2_1/c", "share_of_atoms": 0.625, "formation_energy_eV_per_atom": -2.985}, {"formula": "NiF2", "space_group": "P4_2/mnm", "share_of_atoms": 0.375, "formation_energy_eV_per_atom": -2.309, "structure_is_from": "the Materials Project"}], "energy_above_that_mixture_meV_per_atom": -20}, "notes_on_the_results": {"notes": ["The crystal's relaxation began in space group R-3 with 8 atoms in the primitive cell, and didn't keep that symmetry.", "Through its 6 F, Ni shares corners with 6 V. Through its 6 F, V shares corners with 6 Ni.", "Occupations of the d shells' natural orbitals, out of 1 for each spin, with U = 2.4 eV on Ni and 1 eV on V: Ni, majority 1.00 × 3, 0.99 × 2 and minority 1.00 × 3, 0.10, 0.09; V, majority 0.98, 0.30, 0.27, 0.20, 0.19 and minority 0.26 × 2, 0.17, 0.15, 0.12.", "The electrons with a U may settle in several states, and this is the lowest that a search found in this cell. The orbitals with a U have less symmetry than the starting structure, and the atoms were free to follow."]}, "run_times": {"relaxation_and_ground_state": ["r²SCAN+U single point (8 atoms, 98 k-points, spin-polarised): 12 s on 4 vCPUs (Intel Xeon 6975P-C).", "r²SCAN+U search for the lowest filling of the orbitals, 3 runs (spin-polarised, light settings): from 43 s (16 atoms, 18 k-points) to 72 s (8 atoms, 3×3×3 k-mesh) on 4 vCPUs (AMD EPYC), summing to 3.1 min.", "r²SCAN+U single point, 26 runs: from 5 s (8 atoms, 4×4×4 k-mesh, light settings) to 82 s (16 atoms, 256 k-points, spin-polarised) on 4 vCPUs, summing to 7.2 min.", "r²SCAN+U single point (32 atoms, 128 k-points, spin-polarised): 4 s on one H100 GPU.", "r²SCAN+U relaxation, 4 runs (8 atoms, spin-polarised): from 21 s (5×5×5 k-mesh, 5 steps) to 2.4 min (8×8×8 k-mesh, 8 steps) on 4 vCPUs, summing to 3.6 min.", "r²SCAN+U relaxation (8 atoms, 448 k-points, spin-polarised, 2 steps): 15 s on 16 vCPUs (AMD EPYC).", "r²SCAN+U relaxation, 3 runs (spin-polarised): from 4 s (8 atoms, 8×8×8 k-mesh, 2 steps) to 7 s (16 atoms, 256 k-points, 8 steps) on one H100 GPU, summing to 17 s.", "r²SCAN+U single point with band energies (16 atoms, 256 k-points, bands at 189 k-points, spin-polarised): 4 s on one H100 GPU.", "r²SCAN+U single point with band energies, 2 runs (16 atoms, 256 k-points, spin-polarised): 36 s (bands at 15 k-points) and 84 s (bands at 59 k-points) on 4 vCPUs.", "Together these used 69 vCPU-minutes and 26 s of an H100."]}}